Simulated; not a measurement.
{"film": "amorphous In–Ga–Zn oxide (In:Ga:Zn = 4:2:3)", "defect": "one H in an oxygen vacancy", "method": "Plane-wave PAW DFT in VASP 6.6.1, with the potentials In_d, Ga_d_GW, Zn, O and H, at 450 eV, in a periodic amorphous cell of about 72 metal atoms, made self-consistent at the one k-point (¼, ¼, ¼). Each run begins with a rough one in PBEsol, which in a charged cell gives a BRMIX warning, as it starts from neutral atoms. Every run is a single point at a structure that r²SCAN relaxed in our DFT code, in a cell that a learned potential had quenched. A defect's structure is a minimum from a search about one site. It needn't be the lowest there, nor its charge the stable one. The cell has one defect for about 100 O, and a uniform background cancels any charge. Its O are matched to the perfect film's by the least movement, which also names any vacant site, and a distance from the defect is from the nearest of that site and its H. r²SCAN and LAK are meta-GGAs, and HSE06 is a screened hybrid. A quadrupole coupling, as NMR sees it, is C_Q = eQV_zz/h, where V_zz is the largest principal value in size of the electric field gradient at the nucleus, with the atoms at rest and no spin. η is that tensor's asymmetry, from 0 to 1, and near 1 the sign of C_Q means little. Q is 2.85783 for ²H, −25.58 for ¹⁷O, 772 for ¹¹⁵In, 107 for ⁷¹Ga and 122 for ⁶⁷Zn, in mb (Pyykkö, Mol. Phys. 116, 1328, 2018), the last good to 8%. The cores are frozen, so their polarisation is left out. The atoms described are any H, any hydroxyl's O, the nearest metal to any H on metal and, where electrons are trapped, the nearby metal or pair of metals whose spheres gain most s electrons in r²SCAN. Beside an H, those must also match the metals that hold the electrons in our DFT code. If that leaves no O or no metal, the most changed one is added, which is that within 4 Å whose 1s level the defect moves most, up or down. In, Ga and Zn count as bonded to O within 2.65, 2.35 and 2.5 Å, and to H within 2.45, 2.2 and 2.25, and H to O within 1.3.", "film's_making": "The film is modelled by 6 cubic, periodic and stoichiometric cells of 168 atoms, with no surface and no hydrogen of their own. A learned potential cooled each from a melt, at 10 K/ps from 1,900 to 700 K, at no pressure. 2 more of this film's cells were dropped for beginning to crystallise. r²SCAN relaxed the cells to zero pressure, though a cube keeps a shear stress of about 1 GPa, and aged them: it put a vacancy (neutral, and +2) or a proton at each O, or a hydride beside each metal atom, relaxed, undid that and relaxed again, and kept any form that was over 0.04 eV lower with no O–O or metal–metal bond. A wider search can still find lower ones. A sputtered or ALD film isn't made so, and its structure may differ.", "known_errors": "Against PySCF's r²SCAN with all electrons in 11 small molecules, the gradients at In, Ga and Zn were on average 10 to 12% too small with the usual potentials, and 2 to 4% with semicore ones, which free the next s and p shells. With either they were about 4% too small at O, and 3% too large at H. In four cells of amorphous InGaZnO₄, semicore potentials raised In's by 10%, Ga's by 9% and Zn's by 4%. No value here is corrected for that. In five defects' cells with the usual potentials, a cutoff of 600 eV or four k-points moved an element's in r²SCAN by under 1% on average. No larger cell was tried, and no second code has repeated a film.", "lab_check": "Against seven measured couplings of Zn, Ga and O in crystalline oxides and hydroxides, r²SCAN's median miss was 20%, which misses our bar of 15%, LAK's 20% and HSE06's 18%. r²SCAN's were 20 to 26% too small at three Ga, 43% at the one Zn, and up to 17% too large at three O. With semicore potentials, which we tried afterwards, its median miss was 18%. We found none at In or H, or in a film.", "series": "Quadrupole couplings: single H atoms in oxygen vacancies in amorphous In–Ga–Zn oxide (In:Ga:Zn = 4:2:3)", "cell": {"name": "cell 2, site 107", "atoms_with_no_defect": "In32 Ga16 Zn24 O96", "side_Å": 12.93, "film's_density_g/cm³": 6.04}, "charge": "−1", "hydrogen_is": "H on metal", "metals_about_the_vacant_site_in_the_perfect_film": "InGaZn2", "atoms_within_4_Å_of_the_defect_or_described_below,_by_their_numbers_in_this_cell,_xyz_in_Å": "the vacant site: 0.14 2.76 -2.51; H 167: 0.00 0.00 0.00; Zn 71: 1.15 -0.76 -0.77; Zn 51: -0.69 1.42 -2.97; Ga 42: -0.54 1.66 0.17; In 9: 1.15 3.25 -4.20; In 17: -1.82 3.65 -2.24; Zn 63: 1.87 3.23 -1.03; O 101: -1.67 1.07 -1.26; O 127: -0.07 -1.54 1.89; O 130: 2.66 2.51 -2.73; O 103: -1.28 1.31 1.85; O 110: 1.29 2.24 0.54; Ga 40: -1.46 -0.45 2.23; O 122: 2.60 -0.67 0.59; O 114: -1.14 3.46 -0.16; O 77: 1.08 5.12 -0.98; O 109: -2.59 2.27 -3.73; Zn 62: 1.75 -1.10 2.31; O 75: 0.80 -2.58 -1.51; O 135: 0.89 5.32 -4.17; O 87: -0.31 2.54 -5.61; O 118: 2.08 -0.38 -2.40; In 18: -2.97 -0.61 -1.04; O 99: -0.33 -0.02 -4.08; O 125: -2.94 -0.83 1.11; Zn 52: 2.95 1.11 1.26; O 107: -1.87 5.74 -2.52; In 7: 0.20 6.45 -2.56; O 138: 2.06 0.75 3.03; Zn 60: 1.26 2.60 2.68; Ga 32: -0.23 -3.35 2.15", "about_this_form": ["A wider search in r²SCAN has since found a lower form at this site and charge.", "In r²SCAN this form's highest filled level lies over the conduction edge or within 0.3 eV of it, so in a larger cell the band may take its electrons.", "Its H is bonded as at charge +1, and metals nearby trap the two further electrons. Except in Ga-rich films with no In, such forms nearly always lie over their site's form at +1 in HSE06, even with the Fermi level at the conduction edge."], "nuclei": [{"nucleus": "²H of atom 167", "is": "an H on metal", "neighbours_(and_how_many_O_each_metal_has)": "Zn at 1.58 Å (3 O), Ga at 1.76 Å (4 O); nearest O at 2.35 and 2.44 Å", "C_Q_MHz": {"r²SCAN": 0.088, "LAK": 0.091, "HSE06": 0.091}, "η": {"r²SCAN": 0.2, "LAK": 0.2, "HSE06": 0.21}}, {"nucleus": "¹⁷O of atom 101", "is": "the most changed O within 4 Å", "neighbours_(and_how_many_O_each_metal_has)": "Ga at 1.91 Å (4 O), Zn at 2.00 Å (3 O), In at 2.13 Å (5 O)", "from_the_defect_Å": 2.35, "in_the_perfect_film": "Ga at 1.88 Å (4 O), Zn at 2.05 Å (4 O), Zn at 2.06 Å (5 O), In at 2.41 Å (5 O)", "moved_from_there_Å": 1.32, "in_the_perfect_film_in_r²SCAN": {"C_Q_MHz": 2.53, "η": 0.41}, "C_Q_MHz": {"r²SCAN": 4.97, "LAK": 4.62, "HSE06": 5.15}, "η": {"r²SCAN": 0.66, "LAK": 0.66, "HSE06": 0.68}}, {"nucleus": "⁶⁷Zn of atom 71", "is": "the nearest metal to an H on metal", "neighbours": "O at 1.92, 1.99 and 2.00 Å; H at 1.58 Å; nearest metal In at 3.02 Å", "from_the_defect_Å": 1.58, "in_the_perfect_film": "O at 1.94, 1.95, 2.06, 2.15 and 2.42 Å; nearest metal Zn at 2.76 Å", "moved_from_there_Å": 0.39, "in_the_perfect_film_in_r²SCAN": {"C_Q_MHz": -16.7, "η": 0.97}, "C_Q_MHz": {"r²SCAN": -20.1, "LAK": -20.3, "HSE06": -21.0}, "η": {"r²SCAN": 0.57, "LAK": 0.56, "HSE06": 0.55}}, {"nucleus": "⁶⁷Zn of atom 51", "is": "a metal with a share of the trapped electrons", "neighbours": "O at 1.86, 2.00 and 2.21 Å; nearest metal In at 2.60 Å", "from_the_defect_Å": 1.64, "in_the_perfect_film": "O at 1.87, 1.97, 2.03 and 2.05 Å; nearest metal Zn at 2.76 Å", "moved_from_there_Å": 1.21, "s_electrons_gained_in_r²SCAN": 0.07, "in_the_perfect_film_in_r²SCAN": {"C_Q_MHz": 21.9, "η": 0.67}, "C_Q_MHz": {"r²SCAN": -26.4, "LAK": -26.5, "HSE06": -27.3}, "η": {"r²SCAN": 0.88, "LAK": 0.94, "HSE06": 0.9}}, {"nucleus": "¹¹⁵In of atom 17", "is": "a metal with a share of the trapped electrons", "neighbours": "O at 2.11, 2.12, 2.17 and 2.20 Å; nearest metal Zn at 2.60 Å", "from_the_defect_Å": 2.17, "in_the_perfect_film": "O at 2.04, 2.11, 2.13, 2.18 and 2.19 Å; nearest metal Zn at 3.07 Å", "moved_from_there_Å": 0.06, "s_electrons_gained_in_r²SCAN": 0.07, "in_the_perfect_film_in_r²SCAN": {"C_Q_MHz": 215, "η": 0.2}, "C_Q_MHz": {"r²SCAN": -187, "LAK": -188, "HSE06": -195}, "η": {"r²SCAN": 0.26, "LAK": 0.28, "HSE06": 0.27}}], "other_atoms_within_4_Å": {"columns": "the atom (and its neighbours), its distance from the defect in Å, C_Q in MHz in the perfect film in r²SCAN, the same here in r²SCAN, LAK and HSE06, and η here in r²SCAN", "rows": ["Ga 42 (4 O and 1 H, was 4 O) 1.76 6.3 9.7 9.9 10.0 0.44", "In 9 (4 O, was 5 O) 2.03 -91 -79 -83 -81 0.81", "Zn 63 (4 O, was 5 O) 2.33 6.3 15.8 16.2 16.1 0.85", "O 127 (Ga2Zn, was Ga2Zn2) 2.44 2.21 4.77 4.44 4.94 0.43", "O 130 (In2GaZn) 2.54 -2.17 2.57 2.37 2.62 0.59", "O 103 (InGa2) 2.60 5.01 5.12 4.77 5.35 0.39", "O 110 (GaZn3) 2.64 3.32 3.84 3.66 3.95 0.36", "Ga 40 (4 O) 2.71 16.8 20.3 20.3 21.0 0.82", "O 122 (Zn4) 2.75 -1.76 0.47 0.40 0.52 0.27", "O 114 (In2GaZn) 2.77 -2.58 1.90 1.74 2.06 0.63", "O 77 (In3Zn) 2.97 3.42 2.86 2.70 3.00 0.44", "O 109 (In3Zn, was In3) 3.03 6.24 3.64 3.30 3.87 0.60", "Zn 62 (4 O) 3.10 16.0 15.5 15.8 15.9 0.07", "O 75 (In3Zn) 3.10 2.67 2.73 2.59 2.81 0.57", "O 135 (In3) 3.14 5.67 5.81 5.30 6.14 0.21", "O 87 (In2Ga) 3.14 6.28 5.82 5.37 6.07 0.37", "O 118 (InGaZn, was InGaZn2) 3.20 3.60 3.29 3.08 3.46 0.57", "In 18 (5 O) 3.20 259 155 153 163 0.57", "O 99 (InGaZn) 3.23 5.39 5.85 5.47 6.06 0.18", "O 125 (In2GaZn) 3.25 -3.45 -2.81 -2.65 -2.98 0.66", "Zn 52 (4 O) 3.39 -16.5 -15.0 -15.2 -15.3 0.99", "O 107 (In2Ga) 3.60 -5.26 -5.14 -4.90 5.29 0.97", "In 7 (6 O) 3.69 86 103 102 108 0.94", "O 138 (InZn3) 3.74 -3.24 -3.32 -3.13 -3.48 0.57", "Zn 60 (5 O) 3.94 -9.5 13.5 13.9 13.5 0.68", "Ga 32 (4 O) 3.98 -18.9 -14.0 -14.1 -14.7 0.89"]}, "run_times": ["r²SCAN ground state, with core levels and field gradients, in VASP, 2 runs (168 atoms): 467 to 508 s each on 16 vCPUs (Intel Xeon).", "LAK ground state, with core levels and field gradients, in VASP (168 atoms): 988 s on 16 vCPUs (AMD EPYC).", "HSE06 ground state, with core levels and field gradients, in VASP (168 atoms): 2,314 s on 16 vCPUs (AMD EPYC)."]}